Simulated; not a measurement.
{"conductor": "Ru (hcp)", "boundary": "(11-23)[1-100] symmetric tilt boundary", "disorientation_deg": 87, "guest": "Zn", "series": ["The resistance that guests add to the (11-23)[1-100] symmetric tilt boundary of Ru (hcp)", "The resistance that Zn adds to conductors' grain boundaries"], "method": "Landauer transmission at zero bias between two semi-infinite perfect crystals, from plane-wave PAW DFT in our DFT code, in r²SCAN, PBEsol and LAK (the meta-GGA of Lebeda, Aschebrock and Kümmel), all on one structure. The junction's potential comes from a slab of 101 atoms, with about 15 Å or more of each crystal, k-points that span 38 Å or more, a Gaussian smearing of 0.1 eV and no search for lower electronic states. Each crystal's potential comes from a bulk run of its own. The plane waves fade out smoothly around 450 eV in r²SCAN, 360 eV in PBEsol and 570 eV in LAK. The conductance per area, G, is averaged over the electrons' energies at 300 K, with the atoms at rest, and is summed over 558 inequivalent k-points in r²SCAN, which the program refined. With G₁ and G₂ the perfect crystals' ballistic conductances, the specific resistance is 1/G − (1/G₁ + 1/G₂)/2, a formula that takes the arriving electrons' directions to be randomised. 1 fΩ m² is 10⁻¹⁵ Ω m². Those sizes and methods are of the cell with 3.63 guests per nm². The clean boundary has the same cutoffs, in its own repeat.", "structure_found_by": "The clean boundary is flat, ordered and at 0 K. 1,621 trials on interatomic potentials, ranked by the learned potential PET-MAD, proposed its forms. r²SCAN relaxed the best in a periodic bicrystal, whose boundaries are about 13 Å apart, and this is the lowest that ended soundly, or the simplest that ties with it. It was then set between two perfect crystals at r²SCAN's lattice, which were held at the offset of that bicrystal's grains, and r²SCAN relaxed the 19 Å between them again, in a slab with about 7 Å or more of each. At 1.21 guests per nm², a learned potential proposed the guest's sites, r²SCAN relaxed 6 of them, and the lowest sound one was taken. Each denser cell starts from that site in a smaller repeat, with no new search, so it needn't be the lowest form at its coverage, and whether it would form wasn't calculated. Every cell was relaxed as a bicrystal with guests at one of its two boundaries, whose grains could part and slide, and then between perfect crystals as the clean one was. The guests are an ordered array, and not a random one. The dilute guest had no moment over 0.1 μB, so no cell has spin.", "tests": "On 15 ordered grain boundaries in 11 conductors, 25 Å of each crystal in the slab changed the resistance by at most 0.5%. Relaxing a region about 10 Å thicker around each of those boundaries changed its resistance by at most 2%. As a second code, SIESTA with TBtrans repeated 200 of our smaller ordered boundaries in PBEsol, on the same structures and by the same formula. Of those, 95 had a guest, and 183 were drawn at random. It gave no result on 2 more. Our DFT code's whole resistance differed from SIESTA's by a median 1.3%, and by at most 20%. In seven null tests, in which the guest was the host's own atom in a shaken supercell, the resistance came within 1.5% of the clean boundary's, and our margin for a real change is twice that. Without the refined run, what the guests add in the main method moved by a median 0.2% of the clean boundary's resistance, and by at most 3%, in 51 cells of 19 cases. A null test at copper's coherent twin was then 3.6% off, so without that run the margin is 7% at a boundary that reflects under a tenth.", "lab_check": "We found no usable measurement of what a known amount of an impurity adds to a boundary's resistance. On elemental metals' clean boundaries this method missed its lab check, as in earlier studies, since real polycrystals resisted up to several times as much.", "the_dilute_site": {"about": "In r²SCAN, PBEsol and RPBE, on r²SCAN's structures, scaled to each method's lattice, at a fixed length and at 0 K. A negative energy favours the boundary over the guest's lowest site in the bulk. In 20 tests, twice the area moved such an energy by about 0.04 eV on average (3 to 6% of the mean size), and by 0.2 eV at most. The lab check above isn't of these energies.", "sort": "in place of Ru", "distance_from_the_boundary's_plane_A": 0.0}, "by_coverage": [{"guests_per_nm2": 1.21, "guests'_spacing_along_their_rows_and_between_those_A": [9.2, 9.0], "doubts": ["Some of these results are doubtful; see the notes after them."], "results": {"r²SCAN": {"specific_resistance_fOhm_m2": 0.648, "conductance_per_fOhm_m2": 0.8186, "perfect_crystal's_ballistic_conductance_per_fOhm_m2": 1.74, "percent_of_channels_reflected": 53.0, "program's_estimate_of_the_k_sum's_error_in_the_conductance_percent": 0.7}, "PBEsol": {"specific_resistance_fOhm_m2": 0.647, "conductance_per_fOhm_m2": 0.8162, "perfect_crystal's_ballistic_conductance_per_fOhm_m2": 1.73, "percent_of_channels_reflected": 52.8, "program's_estimate_of_the_k_sum's_error_in_the_conductance_percent": 0.7}, "LAK": {"specific_resistance_fOhm_m2": 0.654, "conductance_per_fOhm_m2": 0.8162, "perfect_crystal's_ballistic_conductance_per_fOhm_m2": 1.75, "percent_of_channels_reflected": 53.3, "program's_estimate_of_the_k_sum's_error_in_the_conductance_percent": 0.8}}, "clean_boundary's_specific_resistance_fOhm_m2": {"r²SCAN": 0.649, "PBEsol": 0.648, "LAK": 0.657}, "added_resistance_fOhm_m2": {"r²SCAN": -0.002, "PBEsol": 0.0, "LAK": -0.003}, "added_as_percent_of_the_clean": {"r²SCAN": 0, "PBEsol": 0, "LAK": 0}, "agreement": "The change is within our margin of 3% in every method.", "in_r²SCAN": {"guest's_neighbours_within_1.25_times_its_shortest_bonds_A": {"Ru": [2.66, 2.66, 2.66, 2.66, 2.78, 2.78, 2.84, 2.84, 2.86, 2.87, 2.94, 2.94]}, "widening_over_the_clean_boundary_A": 0.0, "grains'_slide_from_the_start_A": 0.05, "largest_change_in_a_distance_under_3.5_A_from_the_start_A": 0.02, "guest's_Bader_charge_e": 0.34}, "notes_on_the_results": {"doubts": ["In r²SCAN and PBEsol and LAK this cell or the clean one lacks the second, refined self-consistent run, so their difference is less sure.", "In the transmission's longer slab r²SCAN leaves a force of 0.12 eV/Å on a relaxed atom."]}}, {"guests_per_nm2": 3.63, "guests'_spacing_along_their_rows_and_between_those_A": [4.7, 5.9], "doubts": ["Some of these results are doubtful; see the notes after them."], "results": {"r²SCAN": {"specific_resistance_fOhm_m2": 0.663, "conductance_per_fOhm_m2": 0.8082, "perfect_crystal's_ballistic_conductance_per_fOhm_m2": 1.74, "percent_of_channels_reflected": 53.6, "program's_estimate_of_the_k_sum's_error_in_the_conductance_percent": 0.7}, "PBEsol": {"specific_resistance_fOhm_m2": 0.658, "conductance_per_fOhm_m2": 0.8096, "perfect_crystal's_ballistic_conductance_per_fOhm_m2": 1.73, "percent_of_channels_reflected": 53.3, "program's_estimate_of_the_k_sum's_error_in_the_conductance_percent": 0.7}, "LAK": {"specific_resistance_fOhm_m2": 0.678, "conductance_per_fOhm_m2": 0.7999, "perfect_crystal's_ballistic_conductance_per_fOhm_m2": 1.75, "percent_of_channels_reflected": 54.2, "program's_estimate_of_the_k_sum's_error_in_the_conductance_percent": 0.6}}, "clean_boundary's_specific_resistance_fOhm_m2": {"r²SCAN": 0.649, "PBEsol": 0.648, "LAK": 0.657}, "added_resistance_fOhm_m2": {"r²SCAN": 0.013, "PBEsol": 0.01, "LAK": 0.021}, "added_as_percent_of_the_clean": {"r²SCAN": 2, "PBEsol": 2, "LAK": 3}, "agreement": "The change is within our margin of 3% in some of the methods.", "in_r²SCAN": {"guest's_neighbours_within_1.25_times_its_shortest_bonds_A": {"Ru": [2.61, 2.62, 2.63, 2.64, 2.77, 2.77, 2.84, 2.84, 2.84, 2.84, 2.95, 2.95]}, "widening_over_the_clean_boundary_A": 0.0, "grains'_slide_from_the_start_A": 0.17, "largest_change_in_a_distance_under_3.5_A_from_the_start_A": 0.06, "guest's_Bader_charge_e": 0.35}, "notes_on_the_results": {"doubts": ["In r²SCAN and PBEsol and LAK this cell or the clean one lacks the second, refined self-consistent run, so their difference is less sure.", "In the transmission's longer slab r²SCAN leaves a force of 0.12 eV/Å on a relaxed atom."]}}], "the_boundary": {"about": "In r²SCAN, for the clean boundary in the periodic bicrystal. A bond joins atoms within 3.24 Å. An atom is disturbed if its neighbours lie, as a root mean square, over a tenth of the shortest bond from their places in either grain.", "lattice_constants_A": [2.704, 2.704, 4.262], "energy_J_m2": 1.886, "excess_volume_A3_per_A2": 0.29, "repeat's_area_A2": 27.6, "the_boundary's_plane_is": "no mirror or glide plane", "disturbed_atoms_per_nm2": 32.7, "net_bonds_missing_per_nm2": 7.3, "shortest_distances_A": {"bicrystal": {"Ru–Ru": 2.43}, "bulk": {"Ru–Ru": 2.64}}}, "structure_at_3.63_guests_per_nm2": {"guest's_place_among_the_atoms_between_counted_from_0": 19, "repeat_in_the_plane_A": [[4.6836, 0.0, 0.0], [-2.3418, 5.8839, 0.0]], "lower_crystal": {"fills_the_heights_below_A": 3.328, "vectors_A": [[4.6836, 0.0, 0.0], [2.3418, 5.8839, 0.0], [2.3418, 0.9321, 0.9794]], "atoms_A": [["Ru", 2.171, 1.543, 5.042], ["Ru", 3.732, -0.001, 6.511]]}, "atoms_between_A": [["Ru", -0.95, 3.085, 3.576], ["Ru", -0.17, 0.609, 4.068], ["Ru", 1.389, 4.025, 4.553], ["Ru", 2.171, 1.555, 5.032], ["Ru", -0.95, 4.958, 5.526], ["Ru", -0.171, 2.483, 6.021], ["Ru", 3.731, 0.001, 6.513], ["Ru", 2.176, 3.4, 7.007], ["Ru", 1.392, 0.931, 7.487], ["Ru", -0.178, 4.35, 7.977], ["Ru", 3.728, 1.868, 8.478], ["Ru", 2.182, 5.286, 8.951], ["Ru", 1.38, 2.8, 9.428], ["Ru", 2.17, 0.319, 9.938], ["Ru", -0.969, 3.753, 10.47], ["Ru", -0.161, 1.264, 10.946], ["Ru", 1.37, 4.65, 11.329], ["Ru", 2.237, 2.133, 11.865], ["Ru", -1.064, 5.603, 12.384], ["Zn", 0.092, 3.083, 13.02], ["Ru", 1.248, 5.598, 13.658], ["Ru", 2.631, 2.127, 14.174], ["Ru", -1.186, 4.645, 14.711], ["Ru", 0.346, 1.259, 15.094], ["Ru", 1.154, 3.747, 15.57], ["Ru", 2.697, 0.313, 16.102], ["Ru", 3.488, 2.794, 16.611], ["Ru", -1.998, 5.28, 17.089], ["Ru", 1.14, 1.862, 17.562], ["Ru", 0.362, 4.344, 18.063], ["Ru", 3.476, 0.925, 18.553], ["Ru", 2.692, 3.394, 19.033], ["Ru", 1.137, -0.005, 19.527], ["Ru", 0.356, 2.477, 20.019], ["Ru", 1.134, 4.952, 20.514], ["Ru", 2.697, 1.549, 21.008], ["Ru", -1.205, 4.019, 21.487], ["Ru", 0.354, 0.603, 21.972], ["Ru", 1.134, 3.079, 22.464]], "upper_crystal": {"fills_the_heights_above_A": 22.712, "vectors_A": [[-4.6836, 0.0, 0.0], [-2.3418, -5.8839, 0.0], [-2.3418, -0.9321, 0.9794]], "atoms_A": [["Ru", 2.697, -1.551, 18.059], ["Ru", 1.136, -0.007, 19.529]]}}, "run_times": ["r²SCAN relaxation between two leads, in our DFT code (67 atoms): 12 s on one H200.", "r²SCAN relaxation of a bicrystal and its third vector, in our DFT code, 2 runs (156 atoms): 115 to 709 s each on 32 vCPUs (Intel Xeon).", "r²SCAN relaxation between two leads, in our DFT code, 2 runs (67 to 201 atoms): 175 to 723 s each on 32 vCPUs (AMD EPYC, AMD EPYC 9755).", "r²SCAN transmission in our DFT code (303 atoms): 481 s on one H100.", "PBEsol transmission in our DFT code (303 atoms): 420 s on one H100.", "LAK transmission in our DFT code (303 atoms): 613 s on one H100.", "r²SCAN transmission in our DFT code, 2 runs (101 atoms): 678 to 1,155 s each on 32 vCPUs (AMD EPYC, AMD EPYC 9755).", "PBEsol transmission in our DFT code, 2 runs (101 atoms): 841 to 894 s each on 32 vCPUs (AMD EPYC, Intel Xeon).", "LAK transmission in our DFT code, 2 runs (101 atoms): 980 to 1,300 s each on 32 vCPUs (AMD EPYC).", "r²SCAN relaxation of a bicrystal and its third vector, in our DFT code, 2 runs (52 atoms): 75 to 187 s each on 16 vCPUs (AMD EPYC 9755, Intel Xeon 6975P-C)."]}